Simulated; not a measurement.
{"formula": "AgZn2Ga", "space_group": "Imm2", "property": "plasma frequency and Fermi velocity", "method": {"name": "r²SCAN", "program": "The DFT code and BoltzTraP2 26.3.1", "known_error": "In our tests on 28 metals, its plasma frequencies missed the measured ones by 13% in the median and were mostly too high, most of all in the magnets Fe and FeSn, at 1.7 and 2.6 times the measured."}, "notes": ["BoltzTraP2 interpolated the bands from 1319 irreducible k-points. The sums over the Fermi surface are at 300 K, without spin–orbit coupling. The plasma frequency is Drude's, unscreened. All electrons are taken to have one mean free path λ, which isn't calculated. Correlations that make electrons heavier are left out."], "values": {"plasma_frequency_eV": 7.96, "rms_fermi_velocity_1e5_m_per_s": 11.5, "resistivity_times_mean_free_path_1e-16_ohm_m2": 9.71, "lowest_plasma_frequency_eV": 7.53, "highest_plasma_frequency_eV": 8.75, "resistivity_times_mean_free_path_along_best_axis_1e-16_ohm_m2": 8.18, "resistivity_times_mean_free_path_along_worst_axis_1e-16_ohm_m2": 11.2}, "structure": {"cell": {"a": 2.889, "b": 8.964, "c": 4.838}, "sites": [["Ag", "2a", 0, 0, 0], ["Zn", "4d", 0, 0.2527, 0.318], ["Ga", "2b", 0, 0.5, 0.9938]], "relaxed_in": "r²SCAN", "starting_structure": "a calculated one from the Alexandria database"}, "ground_state": {"method": "r²SCAN", "program": "dft", "energy_above_hull_meV_per_atom": 83, "magnetic_order": "none"}, "notes_on_the_results": {"notes": ["The plasma frequency is 8.75 eV along b, 7.54 along a and 7.53 along c, with a root mean square of 7.96. On their own k-mesh, these sums have 0.29 states per eV and atom at the Fermi level.", "The resistivity times λ is 8.18 × 10⁻¹⁶ Ω m² along b, 10.3 along a and 11.2 along c, with a harmonic mean of 9.71."]}, "run_times": {"this_property": ["r²SCAN single point with band energies, 4 runs (4 atoms, 768 k-points): from 26 s (bands at 192 k-points) to 29 s (bands at 320 k-points) on 4 vCPUs (Intel Xeon), summing to 1.8 min.", "r²SCAN single point with band energies (4 atoms, 768 k-points, bands at 1,319 k-points): 17 s on 16 vCPUs (Intel Xeon).", "BoltzTraP2, band interpolation and Boltzmann transport, 3 runs (4 atoms): from 8 s (3 bands, 192 irreducible k-points) to 12 s (4 bands, 1,319 irreducible k-points) on 4 vCPUs (AMD EPYC), summing to 28 s.", "Together these used 14 vCPU-minutes."]}}